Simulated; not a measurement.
{"formula": "Cs2KMn3Cl9", "space_group": "R3m", "property": "magnetic ground state among collinear orders", "method": {"name": "r²SCAN+U+rVV10 (U = 1.7 eV on Mn)", "program": "dft", "known_error": "On oxides and halides with a U in our tests, it told rightly whether a magnet has a net moment or is an antiferromagnet in 158 of 184, missed measured ordered moments by 0.3 μB on average, and gave an order to 10 of 11 that really have none. Its competing phases and elements may have used any of our builds. Put on one zero, their energies agreed within 0.13 meV per atom in nine of ten, but about one magnetic run in fifty ended in another state."}, "notes": ["The moments are spins alone, and a site's is that within a sphere whose radius is about 0.4 of its atom's shortest bond.", "A label such as Mn1 counts that element's sites, in the structure's order.", "In our tests on five chlorides and bromides, the gap in r²SCAN with a U was up to 1.5 eV too narrow."], "caution": "Some of these results are doubtful; see the notes after them.", "values": {"magnetic_order": "antiferromagnetic", "kind_of_order_is_decided_in_this_method": true, "net_moment_μB_per_formula_unit": 0.0, "site_moments_μB": {"Mn1": [4.45, -4.45], "Mn2": [4.46, -4.46], "Mn3": [4.44, -4.44]}, "list_of_orders": [{"order": "the ground state's order (spins opposed in all of the Mn1–Mn2 pairs at 3.13 Å, all of the Mn2–Mn3 pairs at 3.13 Å and all of the Mn1–Mn3 pairs at 5.01 Å)", "energy_meV_per_magnetic_atom": -31}, {"order": "spins opposed in all of the Mn1–Mn2 pairs at 3.13 Å, all of the Mn2–Mn3 pairs at 3.13 Å and 2/3 of the Mn1–Mn3 pairs at 5.01 Å", "energy_meV_per_magnetic_atom": -27}, {"order": "spins opposed in all of the Mn1–Mn2 pairs at 3.13 Å, none of the Mn2–Mn3 pairs at 3.13 Å and all of the Mn1–Mn3 pairs at 5.01 Å", "energy_meV_per_magnetic_atom": -23}, {"order": "parallel spins", "energy_meV_per_magnetic_atom": 0}]}, "structure": {"cell": {"a": 7.159, "c": 27.101}, "sites": [["Cs", "3a", 0, 0, 0], ["Cs", "3a", 0, 0, 0.2202], ["K", "3a", 0, 0, 0.4452], ["Mn", "3a", 0, 0, 0.6057], ["Mn", "3a", 0, 0, 0.7201], ["Mn", "3a", 0, 0, 0.8347], ["Cl", "9b", 0.1617, 0.8383, 0.7769], ["Cl", "9b", 0.1649, 0.8351, 0.5521], ["Cl", "9b", 0.1715, 0.8285, 0.3301]], "relaxed_in": "r²SCAN+U+rVV10 (U = 1.7 eV on Mn)", "starting_structure": "a calculated one, made by putting other elements into a structure from the Materials Project or the Crystallography Open Database and relaxing it with the learned potential PET-OMat"}, "ground_state": {"method": "r²SCAN+U+rVV10", "program": "dft", "energy_above_hull_meV_per_atom": 14}, "notes_on_the_results": {"notes": ["By their coarse meshes of k-points, the list's energies can be several meV off.", "Spins are opposed in all of the Mn1–Mn2 pairs at 3.10 Å and in all of the Mn2–Mn3 pairs at 3.10 Å. The spins form alternating (001) layers, 2.8 to 3.1 Å apart. The pairs that Cl bridges at over 140° are Mn–Cl–Mn at 5.01 Å (178°), all opposed.", "This is the lowest state found from 16 collinear starts. The list's distances and energies, per Mn, are from rougher runs with fewer k-points, on the structure relaxed from parallel spins. With the two compared states relaxed and with the full k-points, this state lies 32 meV per Mn below parallel spins. The list leaves out further states, from −23 up."]}}